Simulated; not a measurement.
{"material": "amorphous SiO₂/largely crystalline HfO₂ with an oxide layer of Pr, at 10.9×10¹⁴ cations/cm²", "family": "thinner and thicker dipole layers between amorphous silica and largely crystalline hafnia", "design": {"dopant": "Pr", "codopant": null, "share": 50, "cations": 12}, "added_cations_1e14_per_cm2": {"Pr": 10.88}, "method": "Learned potentials made this structure. NEP89 quenched the two films, and PET-MAD relaxed them, and then, with every mass set to 25 u, melted the middle of the stack at 5000 K, held it at 3200 K for 4.5 ps, cooled it to 1400 K in 9 ps and then to 100 K, and relaxed it. r²SCAN in our DFT code at 500 eV (PAW, Γ point, dipole correction) then relaxed it for up to 12 steps, towards 0.12 eV/Å. Atoms tagged 0 stayed where the potentials put them, and those tagged 2 moved as one body. The undoped stacks' and crystalline oxides' values were calculated beforehand in our DFT code, with the same PAW files. A threshold shift is the vacuum step of a blank, which is the same stack with a layer of HfO₂, less this stack's. The learned potential is poor for open 4f shells, so it melted La in place of Pr, and only the DFT relaxation tells the two apart. There Pr is trivalent, with its 4f electrons held in the core, so their levels are left out of the gap. The blank's layer has as many cations as this one. What HSE06 adds to the blank is taken from a blank with eight. No cell was tested for whether bonds still join the silica to the hafnia.", "check_against_measurements": "At this dose the method failed its check. With La, Al and Y, mean shifts from the blank were 0.37 V off, where predicting no shift gives 0.29, though the three came out in the measured order. From the stack with no layer, which wasn't the check's zero, they were 0.20 V off. The measured values were interpolated or scaled from other doses, and the other elements and quantities are unchecked at this one. No measured shift was compared for Pr.", "limits": "There is no silicon channel, gate metal or fixed charge, and the layer was put at the interface by hand. The potentials have no explicit long-range electrostatics. PET-MAD's energies favour large dipoles more than r²SCAN's do, so it probably exaggerates differences between layers. The slab's free faces can set its gap. The melt's height is fixed by an assumed volume for each oxide, which the added thickness mostly repeats.", "note": "This is one small glass. Its step scatters from glass to glass by 0.6 to 1.2 V, depending on the layer, so only the mean of many is a prediction. A state's shares are as our DFT code divides it among the atoms, and another division would give other shares.", "caution": "Some of these results are doubtful; see the notes after them.", "zero_of_the_shifts": "The blank only adds HfO₂ to HfO₂, which should shift nothing, yet its vacuum step lies 0.41 ± 0.05 V from that of the stack with no layer, for an unknown cause. So the zero of these shifts is unsure by about that much, and those from the blank were mostly more negative than the measured ones.", "threshold_shift_of_all_cells_V": {"mean": -0.858, "standard_error": 0.08, "cells": 127, "mean_from_the_stack_with_no_layer": -0.445}, "r2SCAN": {"vacuum_step_hafnia_less_silica_eV": 0.081, "slab_gap_eV": 3.829, "highest_filled_state_shares": {"O": 0.96, "Si": 0.0, "Hf": 0.03, "Pr": 0.01}, "lowest_empty_state_shares": {"O": 0.64, "Si": 0.33, "Hf": 0.0, "Pr": 0.03}, "threshold_shift_V": -1.549, "largest_force_left_eV_per_angstrom": 0.093, "dopants": {"Pr": {"effective_coordination_number": 5.92, "oxygen_bond_angstrom": 2.446, "share_of_its_oxygens_on_Si": 0.37, "share_of_its_oxygens_on_Hf": 0.65}}, "Si_O_Si_bridges": 40, "oxygens_on_one_Si": 16, "O_O_bonds": 0}, "structure_from_the_learned_potentials": {"cell_angstrom": [10.5, 10.5, 31.0], "elements": "O O Si O O O O O O O Si O O O Si Si O O Si Si O O Si Si O O Si O Si Si O Si Si Si Si Si O Si Si O Si O Si O O O O O Si O O O O O O Si O O O O O O O Si O O Si O O O O O O Hf Hf Hf O O O Hf O O O O O Hf O O O Hf Hf Hf O O O Hf O O O O O Hf O O O O O O O Hf O O O O Hf O Hf O O Hf Hf O O O Hf O O O O O Hf O Hf Hf Hf Hf O Hf O O O Hf O Hf Pr O O O O Pr Pr O Pr Pr O O O O Pr O O O Pr Pr O Pr O Pr Pr O O Pr O O", "tags": "101000101101001011110110100000111000111111111010111100001000001000010111221122212111221111121222212112122121221211111212211122222221111211122221111111111111111111111111111111", "positions_angstrom": [[8.806, 9.15, 9.988], [10.096, 2.97, 6.11], [3.519, 3.753, 12.461], [10.276, 7.886, 8.233], [8.275, 9.634, 7.59], [0.673, 5.413, 7.352], [7.814, 3.35, 10.26], [6.567, 9.819, 5.445], [0.954, 6.168, 9.78], [10.387, 3.877, 17.627], [7.968, 6.648, 6.459], [4.578, 3.766, 19.268], [10.433, 0.871, 7.654], [6.603, 4.826, 8.451], [6.119, 5.325, 12.539], [10.237, 1.318, 6.1], [1.946, 5.523, 15.915], [5.337, 6.774, 16.704], [9.96, 10.155, 10.564], [10.227, 5.59, 10.663], [8.426, 7.992, 5.603], [2.808, 0.149, 14.26], [10.338, 2.572, 16.546], [3.906, 7.888, 8.009], [6.46, 5.652, 10.969], [9.047, 0.356, 5.476], [1.273, 0.52, 8.486], [5.052, 3.951, 6.629], [8.095, 9.594, 5.977], [8.754, 8.41, 8.542], [6.9, 3.979, 12.896], [4.412, 9.713, 10.67], [3.238, 2.079, 9.811], [2.573, 0.771, 5.946], [4.541, 2.48, 7.08], [5.128, 10.182, 6.11], [10.176, 6.482, 12.025], [6.715, 0.588, 14.68], [10.354, 7.954, 12.821], [4.475, 5.104, 12.478], [7.379, 4.942, 9.86], [3.533, 0.616, 10.424], [4.029, 9.714, 13.719], [3.261, 3.258, 10.916], [1.242, 7.799, 13.627], [2.347, 10.496, 7.381], [6.274, 6.368, 13.755], [4.578, 6.407, 7.86], [9.414, 2.942, 10.005], [10.301, 3.957, 10.982], [4.361, 2.572, 13.172], [9.531, 1.323, 10.453], [7.896, 7.128, 8.028], [5.435, 1.147, 6.792], [3.135, 2.264, 6.284], [9.962, 4.317, 7.072], [5.913, 10.245, 10.736], [4.354, 2.448, 8.687], [2.32, 7.533, 7.77], [6.473, 6.124, 6.102], [8.878, 5.3, 6.349], [1.109, 0.936, 5.265], [4.058, 8.59, 9.502], [0.96, 6.769, 8.246], [9.624, 3.639, 8.519], [4.681, 8.892, 6.995], [5.628, 5.337, 7.252], [1.77, 1.945, 9.125], [3.78, 10.468, 5.186], [8.791, 5.765, 9.931], [10.296, 9.429, 11.994], [0.834, 10.047, 9.694], [5.751, 5.609, 23.803], [7.006, 2.107, 25.385], [5.314, 5.106, 17.926], [5.447, 2.048, 21.623], [8.474, 5.611, 23.99], [5.752, 2.108, 23.803], [5.714, 0.358, 25.76], [8.893, 5.383, 17.947], [5.712, 7.364, 25.759], [3.712, 0.858, 17.2], [4.773, 4.181, 16.087], [0.739, 2.855, 15.248], [0.459, 3.86, 25.751], [9.59, 7.359, 24.278], [5.038, 8.854, 19.788], [2.22, 1.494, 20.016], [8.807, 2.254, 16.215], [5.568, 9.289, 21.648], [0.753, 2.528, 19.24], [7.008, 9.106, 25.385], [1.756, 8.601, 16.632], [3.226, 2.11, 23.999], [5.754, 9.104, 23.801], [9.588, 3.859, 24.277], [0.46, 0.359, 25.752], [1.719, 6.778, 21.342], [8.476, 9.108, 23.991], [4.412, 3.741, 22.141], [9.076, 5.532, 20.029], [4.338, 7.362, 24.289], [1.228, 4.422, 20.02], [8.155, 7.358, 25.808], [2.9, 3.86, 25.811], [3.402, 6.064, 18.501], [5.712, 3.862, 25.76], [5.299, 1.22, 19.831], [8.153, 3.859, 25.803], [1.751, 9.108, 25.384], [9.56, 3.896, 22.161], [0.458, 7.359, 25.752], [4.346, 7.67, 22.139], [7.058, 3.212, 21.352], [0.119, 5.599, 21.402], [8.098, 9.517, 19.567], [8.643, 2.027, 21.646], [0.502, 5.603, 23.795], [9.48, 7.214, 22.156], [1.752, 5.607, 25.383], [7.007, 5.609, 25.384], [0.017, 8.893, 20.291], [7.187, 4.352, 17.689], [9.679, 0.32, 22.172], [9.589, 0.36, 24.279], [3.224, 9.112, 23.999], [2.9, 0.36, 25.814], [3.224, 5.611, 23.997], [0.499, 2.107, 23.797], [8.155, 0.358, 25.806], [4.34, 0.36, 24.29], [7.072, 0.501, 21.786], [0.543, 8.505, 18.311], [8.892, 9.124, 21.382], [6.786, 8.05, 19.08], [4.34, 3.862, 24.288], [6.026, 6.141, 19.652], [1.799, 5.173, 17.858], [9.764, 9.434, 17.084], [0.501, 9.105, 23.797], [8.472, 2.108, 23.99], [1.753, 2.109, 25.383], [2.898, 7.36, 25.812], [3.771, 1.957, 18.839], [7.975, 0.429, 17.643], [0.396, 1.396, 17.518], [4.259, 8.523, 14.786], [7.131, 7.998, 21.326], [6.387, 9.201, 17.481], [3.953, 8.987, 17.49], [0.329, 5.185, 14.389], [7.703, 9.995, 15.284], [3.686, 5.621, 20.901], [0.605, 9.699, 15.157], [6.124, 1.517, 15.868], [8.074, 7.148, 17.787], [2.304, 9.001, 19.181], [9.259, 8.008, 13.988], [7.113, 3.625, 15.275], [3.894, 9.198, 12.152], [8.934, 5.378, 15.781], [7.518, 1.547, 13.641], [6.26, 1.753, 11.826], [7.414, 7.709, 15.557], [5.477, 0.047, 13.716], [3.27, 2.307, 15.42], [9.43, 1.997, 19.859], [3.947, 6.254, 14.798], [2.06, 9.142, 21.438], [2.364, 3.217, 17.825], [4.295, 0.306, 22.184], [7.294, 5.559, 21.64], [0.294, 6.521, 18.14], [2.28, 4.228, 13.351]]}, "structure_after_r2SCAN": {"cell_angstrom": [10.5, 10.5, 31.0], "elements": "O O Si O O O O O O O Si O O O Si Si O O Si Si O O Si Si O O Si O Si Si O Si Si Si Si Si O Si Si O Si O Si O O O O O Si O O O O O O Si O O O O O O O Si O O Si O O O O O O Hf Hf Hf O O O Hf O O O O O Hf O O O Hf Hf Hf O O O Hf O O O O O Hf O O O O O O O Hf O O O O Hf O Hf O O Hf Hf O O O Hf O O O O O Hf O Hf Hf Hf Hf O Hf O O O Hf O Hf Pr O O O O Pr Pr O Pr Pr O O O O Pr O O O Pr Pr O Pr O Pr Pr O O Pr O O", "tags": "101000101101001011110110100000111000111111111010111100001000001000010111221122212111221111121222212112122121221211111212211122222221111211122221111111111111111111111111111111", "positions_angstrom": [[8.821, 9.144, 9.982], [10.096, 2.97, 6.11], [3.485, 3.823, 12.334], [10.276, 7.886, 8.233], [8.275, 9.634, 7.59], [0.673, 5.413, 7.352], [7.806, 3.352, 10.238], [6.567, 9.819, 5.445], [0.983, 6.152, 9.765], [10.344, 3.596, 17.354], [7.968, 6.648, 6.459], [4.524, 3.515, 18.94], [10.433, 0.871, 7.654], [6.603, 4.826, 8.451], [6.09, 5.352, 12.441], [10.237, 1.318, 6.1], [1.967, 5.353, 15.761], [5.232, 6.665, 16.581], [9.972, 10.146, 10.578], [10.252, 5.56, 10.629], [8.426, 7.992, 5.603], [2.705, 0.11, 14.104], [10.295, 2.39, 16.179], [3.906, 7.888, 8.009], [6.507, 5.748, 10.906], [9.047, 0.356, 5.476], [1.273, 0.52, 8.486], [5.052, 3.951, 6.629], [8.095, 9.594, 5.977], [8.754, 8.41, 8.542], [6.81, 3.965, 12.745], [4.413, 9.713, 10.634], [3.221, 2.098, 9.794], [2.573, 0.771, 5.946], [4.541, 2.48, 7.08], [5.128, 10.182, 6.11], [10.177, 6.448, 11.982], [6.693, 0.475, 14.537], [10.491, 7.901, 12.778], [4.447, 5.166, 12.33], [7.406, 4.955, 9.844], [3.566, 0.669, 10.449], [3.96, 9.69, 13.631], [3.198, 3.354, 10.793], [1.431, 7.715, 13.44], [2.347, 10.496, 7.381], [6.242, 6.385, 13.653], [4.578, 6.407, 7.86], [9.404, 2.929, 10.007], [10.31, 3.938, 10.967], [4.286, 2.596, 13.006], [9.544, 1.314, 10.447], [7.896, 7.128, 8.028], [5.435, 1.147, 6.792], [3.135, 2.264, 6.284], [9.962, 4.317, 7.072], [5.918, 10.214, 10.635], [4.354, 2.448, 8.687], [2.32, 7.533, 7.77], [6.473, 6.124, 6.102], [8.878, 5.3, 6.349], [1.109, 0.936, 5.265], [4.024, 8.607, 9.47], [0.96, 6.769, 8.246], [9.624, 3.639, 8.519], [4.681, 8.892, 6.995], [5.628, 5.337, 7.252], [1.768, 1.946, 9.094], [3.78, 10.468, 5.186], [8.834, 5.747, 9.869], [10.309, 9.399, 11.999], [0.84, 10.046, 9.69], [5.71, 5.147, 23.501], [6.964, 1.645, 25.083], [5.24, 4.896, 17.652], [5.432, 1.603, 21.323], [8.433, 5.149, 23.688], [5.71, 1.646, 23.501], [5.672, -0.104, 25.458], [8.837, 5.088, 17.679], [5.671, 6.902, 25.457], [3.675, 0.659, 16.866], [4.735, 4.075, 15.765], [0.65, 2.812, 14.888], [0.418, 3.398, 25.449], [9.549, 6.897, 23.976], [4.996, 8.533, 19.51], [2.198, 1.215, 19.653], [8.772, 2.013, 15.958], [5.542, 8.857, 21.382], [0.72, 2.171, 18.858], [6.966, 8.644, 25.083], [1.746, 8.309, 16.414], [3.185, 1.648, 23.697], [5.713, 8.642, 23.499], [9.547, 3.397, 23.975], [0.418, -0.103, 25.45], [1.69, 6.326, 21.094], [8.434, 8.646, 23.689], [4.379, 3.281, 21.838], [9.04, 5.101, 19.742], [4.297, 6.9, 23.987], [1.179, 4.023, 19.713], [8.114, 6.896, 25.506], [2.859, 3.398, 25.509], [3.339, 5.798, 18.342], [5.671, 3.4, 25.458], [5.283, 0.92, 19.473], [8.112, 3.397, 25.501], [1.709, 8.646, 25.082], [9.539, 3.433, 21.852], [0.417, 6.897, 25.45], [4.292, 7.232, 21.836], [7.038, 2.78, 21.044], [0.094, 5.158, 21.122], [8.064, 9.179, 19.337], [8.63, 1.607, 21.306], [0.46, 5.141, 23.493], [9.401, 6.723, 21.868], [1.711, 5.145, 25.081], [6.966, 5.147, 25.082], [-0.005, 8.405, 20.081], [7.106, 4.114, 17.424], [9.615, -0.103, 21.878], [9.548, -0.102, 23.977], [3.182, 8.65, 23.697], [2.858, -0.102, 25.512], [3.183, 5.149, 23.695], [0.457, 1.645, 23.495], [8.114, -0.104, 25.504], [4.298, -0.102, 23.988], [6.992, 0.08, 21.511], [0.54, 8.209, 18.092], [8.867, 8.684, 21.108], [6.737, 7.75, 18.793], [4.299, 3.4, 23.986], [5.983, 5.814, 19.418], [1.758, 4.922, 17.676], [9.74, 9.24, 16.983], [0.459, 8.643, 23.495], [8.43, 1.646, 23.688], [1.711, 1.647, 25.081], [2.857, 6.898, 25.51], [3.759, 1.713, 18.521], [7.934, 0.225, 17.453], [0.496, 1.154, 16.988], [4.24, 8.513, 14.696], [7.097, 7.584, 21.024], [6.4, 8.981, 17.222], [3.941, 8.837, 17.284], [0.301, 5.181, 14.258], [7.698, 9.831, 15.002], [3.693, 5.202, 20.645], [0.598, 9.635, 15.101], [6.192, 1.332, 15.81], [8.042, 6.862, 17.533], [2.256, 8.796, 18.95], [9.484, 7.873, 14.032], [7.064, 3.448, 15.083], [3.86, 9.162, 12.068], [8.851, 5.117, 15.526], [7.449, 1.487, 13.501], [6.142, 1.75, 11.746], [7.404, 7.583, 15.391], [5.379, 0.072, 13.595], [3.116, 2.27, 15.206], [9.4, 1.544, 19.483], [3.846, 6.23, 14.628], [2.082, 8.635, 21.221], [2.342, 2.969, 17.492], [4.228, -0.148, 21.87], [7.297, 5.143, 21.328], [0.226, 6.233, 17.898], [2.258, 4.314, 13.204]]}, "notes_on_the_results": {"known_limit": "Where our DFT code holds a lanthanide's 4f shell in the core, it uses pslibrary's PAW files with an added f projector. That projector was set by agreement with VASP, so a repeat in VASP isn't wholly independent. "}, "run_times": ["melt and quench of 2 cells with the learned potential PET-MAD, 64 runs (174 atoms): 2,315 to 6,805 s each on 4 vCPUs (AMD EPYC, Intel Xeon).", "r²SCAN relaxation in our DFT code, 128 runs (174 atoms): 188 to 1,014 s each on 16 vCPUs (AMD EPYC, Intel Xeon).", "HSE06 single point in our DFT code, 4 runs (174 atoms): 614 to 946 s each on 16 vCPUs (AMD EPYC, Intel Xeon)."]}